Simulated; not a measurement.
{"title": "Selective deposition: binding and first reactions of HfCl₄ [hafnium tetrachloride] on amorphous TiO₂ with 4.1 OH per nm²", "notation": "A star marks what is bound to the surface.", "series": [{"series": "Selective deposition: HfCl₄ [hafnium tetrachloride] on each surface", "what_changes": "the surface"}, {"series": "Selective deposition: each precursor on amorphous TiO₂ with 4.1 OH per nm²", "what_changes": "the precursor"}], "method": {"slab": "The slab is a free film of fixed area, which a learned potential quenched from the melt and r²SCAN+rVV10 relaxed. Its lower part is held, and its back is bare. r²SCAN+rVV10 chose the places of three split water molecules on top, and found none of the potential's annealed forms lower. For this record DFT relaxed all but the 47 held atoms of the slab's 117 (Ti₃₆H₆O₇₅), in a periodic cell of 13.00 by 13.00 Å at 120° (1.46 nm²) that is 30 Å high.", "dft": "Plane-wave PAW DFT, with a cutoff of 540 eV (around which the plane waves fade out), the Γ point alone, Gaussian smearing of 0.01 eV and a dipole correction. Each gas is one molecule in a box, at the same cutoff. Structures were converged on r²SCAN+rVV10's own forces, to 0.03 eV/Å unless a doubt says otherwise, by our optimiser, in which a learned potential only chooses the next point. Each energy is then a single point with a search for lower electronic states, magnetic ones included. The values in HSE06-D3(BJ), optB88-vdW, rev-vdW-DF2 and ωB97M-V are such single points on r²SCAN+rVV10's structures, and not those methods' own minima or saddles.", "search_for_poses": "Poses of the whole molecule were proposed by the learned potential PET-MAD-S 1.6.0 and another learned potential, from 208 starts and by brief heating. DFT relaxed 6 of the lowest. The bound state is the lowest that stayed whole, of those and of the reactions' own starts, and a lower one may exist.", "search_for_reactions": "The sorts of reaction were chosen by rule, from the molecule's groups and the face's sites. Each was searched with the potential PET-MAD (PET-MAD-S 1.6, learned from r²SCAN without spin), with D3(BJ) added, from many docked starts at a few sites of each kind and from the lowest poses, by climbing from half-made bonds and by driving them. A second search with a learned potential proposed further paths. DFT followed the likeliest paths of the likeliest sorts, going by their tops and by how firmly their products are held. A product is its own path's, and a lower one may lie at another site. A saddle has a negative curvature in DFT, and was followed down on both sides. No barrier was searched for between the gas, the bound state and a path's own start. A lower path, or another reaction altogether, may exist.", "warnings": "The optimiser's points go through the program's interface for dynamics, which can warn of a trajectory's energy whenever the search jumps to an unrelated structure. A real change of electronic state at a given structure shows against its single point, and is then listed as a doubt.", "states": "All of these are r²SCAN+rVV10's, unless a key names another method. An atom's number is its place in the cell, and a bonded neighbour is any atom within about 1.3 times the sum of the covalent radii, which at a saddle can be a mere contact. Energies count from the surface before the step, with any arriving gas far away. An imaginary wavenumber is from DFT's curvature along a direction that the optimiser's model gave, so its size is a lower limit. A slab's gap and edges are those of the whole thin slab at its k-points, surface states and underside included, so they aren't the material's own. Where a molecule has no bound empty level, its LUMO is a state of its box. The dipole is the whole cell's, and is positive where its positive end is on top. Lists of vibrations hold the other atoms still, and so can give a smaller imaginary one. Positions are those of the molecule and the atoms that hold it, with the vacuum along +z."}, "known_errors": ["This method's transition states missed our check against measurements: r²SCAN+rVV10 put 18 of 19, mostly of small molecules on silicon and metals, lower against the gas than experiments do, and was off by 0.38 eV on average (76% of their mean size, or 3.7 decades in a rate at 250 °C), and rev-vdW-DF2 by 0.30 eV (59%). A second check judged r²SCAN+rVV10's mean errors by pass marks that we fixed beforehand. Its measurements are mostly of small molecules, and its desorptions mostly of weakly bound ones, near 200 K. The 55 free-energy barriers to desorption from metals were 22% off, mostly too high, which passes, but is no better than guessing one value for all (rev-vdW-DF2 was 30% off, mostly too low, and misses). Without Au and Ag r²SCAN+rVV10's error is 32%, which would miss. The 31 on bare oxides and graphite were 18% off, which passes (rev-vdW-DF2 was 29% off, and misses). The 20 prefactors of desorption were 1.5 decades off, mostly too high, which only just passes, but is no better than guessing one value for all. The 16 free-energy barriers to a first reaction on metals were 26% off, mostly too low, which misses (rev-vdW-DF2 was 26% off, mostly too low, and misses). The 14 free-energy barriers to a layer's decomposition on metals were 51% off, mostly too high, which misses, and is no better than guessing one value for all (rev-vdW-DF2 was 50% off, and misses). The worst was four times too high, in a perfect layer that left its fragments no free site, and 3 more layers gave no value. The 10 chances that a precursor reacts at a collision were 4.2 decades off, too high in 8, which misses, and is no better than guessing one value for all (rev-vdW-DF2 was 4.0 decades off, too high in 8, and misses). About half of those references are our estimates from the dose that saturates a face, whereas the calculation is for its best site. The 12 chances that H₂ or CH₄ reacts at a collision with a metal were 1.6 decades off, too high in 12, which passes (rev-vdW-DF2 was 1.0 decades off, too high in 10, and passes). The 43 full layers' densities were 27% off, which misses. On metals the outcome was right for 42 of 43 molecules that react on heating, and 18 of 27 that leave whole, which misses. Another 5 of its slowest cases hadn't ended. No rate was checked for a precursor of Mo, Ru or Hf, on a native oxide, or for any precursor on a layer.", "In r²SCAN+rVV10, 39 bound states moved by 0.02 eV on average (1% of the binding), and by 0.2 eV at most. The tops of 34 fastest reactions moved by 0.11 eV (11% of the barrier): four were lower by 0.1 to 0.5 eV, and three were higher, the worst by 0.8 and 1.2 eV. Once a slower reaction's top fell by 0.5 eV, which made it the fastest. Both searches share their potentials and their rules for sites, so they can miss the same path.", "Outside the rates, energies are electronic ones, extrapolated to no smearing, with no zero-point, thermal or entropy terms and no spin–orbit coupling. They hold for this slab and coverage, and the slab's size wasn't varied for this case.", "The face is one ideal slab, without steps, defects or impurities other than any that its description names, and it carries one such molecule in each cell.", "These are calculated steps on ideal slabs, and no forecast of whether or where a film grows, even where the methods agree. A rule that we built on such steps called 22 of 50 published cases of selective deposition rightly (44%), where always saying “no selectivity” gets 25."], "binding": {"value": {"quantity": "adsorption energy, which is negative where it binds. With its sign turned it's the barrier to desorption, if none lies in the way of adsorption", "eV": {"r²SCAN+rVV10": -2.11, "HSE06-D3(BJ)": -2.34, "optB88-vdW": -1.96, "rev-vdW-DF2": -1.74, "ωB97M-V": -2.22}, "agreement": "The slab's 5 methods with dispersion agree on the sign, and span 0.60 eV, or 28% of r²SCAN+rVV10's value."}, "relaxed_poses_above_the_lowest_in_r²SCAN+rVV10_eV": "0.00, 0.11, 0.25, 0.25, 0.41, 0.60. These are the relaxations' own energies, before any search for a lower magnetic state.", "held_by": "2 bonds between its Hf and the face's O and 1 bond between its Cl and the face's Ti", "shortest_distances_Å": {"its Hf to the face's O": 2.14, "its Cl to the face's Ti": 2.54}, "its_most_stretched_bond": "Hf–Cl, by 15%", "states": {"the surface alone": {"bonded_neighbours_Å": {"O71": "Ti43 1.76, Ti100 1.91", "O115": "H116 0.96, Ti100 1.81"}, "bader_charges_e": {"O71": -1.11, "O115": -1.13}, "gap_eV": {"r²SCAN+rVV10": 3.22, "HSE06-D3(BJ)": 4.4}, "band_edges_from_the_vacuum_eV": {"r²SCAN+rVV10": {"highest_filled": -7.82, "lowest_empty": -4.6}, "HSE06-D3(BJ)": {"highest_filled": -8.55, "lowest_empty": -4.15}}, "dipole_e_Å": 0.3}, "the free molecule": {"bonded_neighbours_Å": {"Hf118": "Cl122 2.30, Cl119 2.30, Cl121 2.30, Cl120 2.30"}, "bader_charges_e": {"Hf118": 2.39}, "homo_lumo_gap_eV": {"r²SCAN+rVV10": 5.88, "HSE06-D3(BJ)": 6.82}}, "the bound molecule": {"bonded_neighbours_Å": {"O71": "Ti43 1.78, Ti100 2.08, Hf118 2.14", "O115": "H116 0.96, Ti100 1.95, Hf118 2.21", "Hf118": "O71 2.14, O115 2.21, Cl120 2.35, Cl119 2.35, Cl121 2.36, Cl122 2.65"}, "bader_charges_e": {"O71": -1.21, "O115": -1.22, "Hf118": 2.54, "sum over the atoms from the gas": -0.06}, "gap_eV": {"r²SCAN+rVV10": 2.54, "HSE06-D3(BJ)": 3.58}, "dipole_e_Å": -0.37}}, "vibrations": {"method": "r²SCAN+rVV10, harmonic, with imaginary wavenumbers written as negative", "moving_atoms": "HCl4HfO2", "zero_point_energy_less_the_reactants_eV": 0.06, "wavenumbers_per_cm": [3796, 773, 725, 556, 500, 423, 383, 355, 347, 339, 321, 242, 204, 183, 144, 118, 113, 106, 85, 73, 69, 48, 39, 25]}, "positions_Å": "Ti43 -3.01 6.45 14.40; O71 -1.79 6.87 15.63; Ti100 -0.20 8.18 15.28; O115 -0.97 8.76 16.98; H116 -0.44 9.28 17.59; Hf118 -1.62 6.80 17.76; Cl119 -3.88 7.41 17.95; Cl120 -0.74 7.50 19.82; Cl121 -1.86 4.46 17.95; Cl122 0.81 6.39 16.77"}, "reactions": [{"sort": "exchange of its Cl with the face's O–H", "equation": "O–H* + HfCl₄ → O–HfCl₃* + HCl", "reacting_bonds": {"where_the_path's_search_began": "at an O atom bonded to two Ti, with the proton of a neighbour, an OH bonded to two Ti", "bonds_to_form": ["H117–Cl121", "Hf118–O71"], "bonds_to_break": ["O50–H117"], "bonds_free_to_break_or_stay": ["Hf118–Cl121"]}, "outcome": "One saddle was found on the path.", "values": [{"quantity": "barrier, from the bound molecule to the highest saddle", "eV": {"r²SCAN+rVV10": 0.64, "HSE06-D3(BJ)": 0.67, "optB88-vdW": 0.57, "rev-vdW-DF2": 0.56, "ωB97M-V": 0.78}, "agreement": "The slab's 5 methods with dispersion span 0.22 eV, or 34% of r²SCAN+rVV10's value."}, {"quantity": "energy of the highest saddle, from the reactants apart", "eV": {"r²SCAN+rVV10": -1.47, "HSE06-D3(BJ)": -1.67, "optB88-vdW": -1.38, "rev-vdW-DF2": -1.17, "ωB97M-V": -1.44}, "agreement": "The slab's 5 methods with dispersion agree on the sign, and span 0.50 eV, or 34% of r²SCAN+rVV10's value."}, {"quantity": "reaction energy with all the products on the surface, from the reactants apart", "eV": {"r²SCAN+rVV10": -1.64, "HSE06-D3(BJ)": -1.86, "optB88-vdW": -1.6, "rev-vdW-DF2": -1.36, "ωB97M-V": -1.73}, "agreement": "The slab's 5 methods with dispersion agree on the sign, and span 0.50 eV, or 30% of r²SCAN+rVV10's value."}, {"quantity": "reaction energy with the by-product in the gas, from the reactants apart", "eV": {"r²SCAN+rVV10": -1.1, "HSE06-D3(BJ)": -1.35, "optB88-vdW": -1.07, "rev-vdW-DF2": -0.93, "ωB97M-V": -1.19}, "agreement": "The slab's 5 methods with dispersion agree on the sign, and span 0.42 eV, or 38% of r²SCAN+rVV10's value."}, {"quantity": "desorption energy of the by-product, which includes the surface's relaxation afterwards, with no barrier searched for", "eV": {"r²SCAN+rVV10": 0.54, "HSE06-D3(BJ)": 0.5, "optB88-vdW": 0.53, "rev-vdW-DF2": 0.43, "ωB97M-V": 0.54}, "agreement": "The slab's 5 methods with dispersion agree on the sign, and span 0.11 eV, or 20% of r²SCAN+rVV10's value."}], "states": [{"state": "the path's start", "is": "a minimum", "energy_eV": -2.11, "lengths_Å": {"H117–Cl121": 2.68, "Hf118–O71": 2.14, "O50–H117": 0.97, "Hf118–Cl121": 2.65}, "bonded_neighbours_Å": {"O50": "H117 0.97, Ti55 1.92, Ti100 2.06", "O71": "Ti43 1.78, Ti100 2.08, Hf118 2.14", "H117": "O50 0.97", "Hf118": "O71 2.14, O115 2.21, Cl120 2.35, Cl122 2.35, Cl119 2.36, Cl121 2.65", "Cl121": "Ti100 2.54, Hf118 2.65"}, "bader_charges_e": {"O50": -1.23, "O71": -1.21, "H117": 0.63, "Hf118": 2.54, "Cl121": -0.67, "sum over the atoms from the gas": -0.06}, "gap_eV": {"r²SCAN+rVV10": 2.54, "HSE06-D3(BJ)": 3.58}, "dipole_e_Å": -0.37, "other_bonds_since_the_reactants": "Ti100–Cl121 and O115–Hf118 formed"}, {"state": "the saddle", "is": "a saddle", "energy_eV": -1.47, "lengths_Å": {"H117–Cl121": 1.43, "Hf118–O71": 2.1, "O50–H117": 1.42, "Hf118–Cl121": 3.12}, "angles_deg": {"O50–H117–Cl121": 156, "Hf118–Cl121–H117": 105, "Cl121–Hf118–O71": 70}, "imaginary_wavenumber_per_cm": 336, "bonded_neighbours_Å": {"O50": "Ti55 1.83, Ti100 1.93", "O71": "Ti43 1.82, Ti100 2.08, Hf118 2.10", "H117": "Cl121 1.43", "Hf118": "O71 2.10, O115 2.12, Cl122 2.32, Cl120 2.35, Cl119 2.35, Cl121 3.12", "Cl121": "H117 1.43, Ti100 2.92, Hf118 3.12"}, "bader_charges_e": {"O50": -1.15, "O71": -1.23, "H117": 0.47, "Hf118": 2.54, "Cl121": -0.51}, "gap_eV": {"r²SCAN+rVV10": 3.01, "HSE06-D3(BJ)": 4.07}, "dipole_e_Å": -0.13, "other_bonds_since_the_reactants": "Ti100–Cl121 and O115–Hf118 formed"}, {"state": "the path's end", "is": "a minimum", "energy_eV": -1.64, "lengths_Å": {"H117–Cl121": 1.31, "Hf118–O71": 2.1, "O50–H117": 2.82, "Hf118–Cl121": 3.25}, "bonded_neighbours_Å": {"O50": "Ti55 1.77, Ti100 1.86", "O71": "Ti43 1.82, Ti100 2.08, Hf118 2.10", "H117": "Cl121 1.31", "Hf118": "O115 2.09, O71 2.10, Cl122 2.31, Cl120 2.35, Cl119 2.35", "Cl121": "H117 1.31"}, "bader_charges_e": {"O50": -1.09, "O71": -1.24, "H117": 0.37, "Hf118": 2.54, "Cl121": -0.36}, "gap_eV": {"r²SCAN+rVV10": 3.17, "HSE06-D3(BJ)": 4.22}, "dipole_e_Å": -0.03, "other_bonds_since_the_reactants": "O115–Hf118 formed"}, {"state": "the surface after the step", "is": "a minimum", "lengths_Å": {"Hf118–O71": 2.12}, "bonded_neighbours_Å": {"O50": "Ti55 1.80, Ti100 1.82", "O71": "Ti43 1.83, Ti100 2.08, Hf118 2.12", "Hf118": "O115 2.06, O71 2.12, Cl119 2.32, Cl122 2.33, Cl120 2.35"}, "bader_charges_e": {"O50": -1.09, "O71": -1.24, "Hf118": 2.53}, "gap_eV": {"r²SCAN+rVV10": 3.23, "HSE06-D3(BJ)": 4.36}, "band_edges_from_the_vacuum_eV": {"r²SCAN+rVV10": {"highest_filled": -8.14, "lowest_empty": -4.92}, "HSE06-D3(BJ)": {"highest_filled": -8.84, "lowest_empty": -4.48}}, "dipole_e_Å": 0.03, "other_bonds_since_the_reactants": "O115–Hf118 formed"}, {"state": "the leaving gas", "is": "a molecule of HCl", "lengths_Å": {"H117–Cl121": 1.28}, "bonded_neighbours_Å": {"H117": "Cl121 1.28", "Cl121": "H117 1.28"}, "bader_charges_e": {"H117": 0.29, "Cl121": -0.29}, "homo_lumo_gap_eV": {"r²SCAN+rVV10": 7.77, "HSE06-D3(BJ)": 8.29}}], "vibrations_at_its_top": {"method": "r²SCAN+rVV10, harmonic, with imaginary wavenumbers written as negative", "moving_atoms": "H2Cl4HfO3", "zero_point_energy_less_the_reactants_eV": -0.08, "wavenumbers_per_cm": [3818, 1361, 906, 818, 737, 708, 608, 562, 485, 459, 423, 375, 354, 350, 328, 301, 196, 194, 146, 123, 114, 103, 97, 79, 74, 65, 48, 33, 22, -276]}, "positions_Å": {"the saddle": "Ti43 -2.96 6.44 14.39; O50 0.63 6.95 13.90; Ti55 1.51 7.27 12.33; O71 -1.69 6.86 15.62; Ti100 -0.16 8.19 15.15; O115 -0.67 8.51 17.06; H117 1.02 6.20 15.03; Hf118 -1.56 6.70 17.71; Cl119 -1.78 4.36 17.72; Cl120 -0.30 7.00 19.67; Cl121 1.18 5.93 16.42; Cl122 -3.71 7.40 18.20", "the surface after the step": "Ti43 -2.96 6.45 14.38; O50 0.57 6.97 13.82; Ti55 1.51 7.27 12.32; O71 -1.71 6.89 15.64; Ti100 -0.09 8.08 15.11; O115 -0.19 7.93 17.15; Hf118 -1.72 6.70 17.75; Cl119 -1.43 4.39 17.71; Cl120 -1.03 7.21 19.94; Cl122 -3.96 7.33 17.87"}}, {"sort": "scission of its Hf–Cl bond", "equation": "HfCl₄ → HfCl₃* + Cl*", "reacting_bonds": {"where_the_path's_search_began": "with the molecule's Hf brought to an O atom bonded to two Ti, and its Cl to a Ti atom bonded to four O, across the bond between those", "bonds_to_form": ["Hf118–O38", "Cl120–Ti67"], "bonds_to_break": ["Hf118–Cl120"], "bonds_free_to_break_or_stay": ["O38–Ti67"]}, "outcome": "One saddle was found on the path.", "doubts": ["Some of these results are doubtful; see the notes after them."], "values": [{"quantity": "barrier, from the bound molecule to the highest saddle", "eV": {"r²SCAN+rVV10": 0.57, "HSE06-D3(BJ)": 0.79, "optB88-vdW": 0.63, "rev-vdW-DF2": 0.63, "ωB97M-V": 0.67}, "agreement": "The slab's 5 methods with dispersion span 0.22 eV, or 39% of r²SCAN+rVV10's value."}, {"quantity": "energy of the highest saddle, from the reactants apart", "eV": {"r²SCAN+rVV10": -1.54, "HSE06-D3(BJ)": -1.56, "optB88-vdW": -1.33, "rev-vdW-DF2": -1.11, "ωB97M-V": -1.54}, "agreement": "The slab's 5 methods with dispersion agree on the sign, and span 0.45 eV, or 29% of r²SCAN+rVV10's value."}, {"quantity": "reaction energy with all the products on the surface, from the reactants apart", "eV": {"r²SCAN+rVV10": -1.79, "HSE06-D3(BJ)": -1.84, "optB88-vdW": -1.56, "rev-vdW-DF2": -1.35, "ωB97M-V": -1.75}, "agreement": "The slab's 5 methods with dispersion agree on the sign, and span 0.49 eV, or 27% of r²SCAN+rVV10's value."}], "states": [{"state": "the saddle", "is": "a saddle", "energy_eV": -1.54, "lengths_Å": {"Hf118–O38": 2.08, "Cl120–Ti67": 2.31, "Hf118–Cl120": 3.27, "O38–Ti67": 1.99}, "angles_deg": {"Cl120–Hf118–O38": 65, "Ti67–O38–Hf118": 100, "Hf118–Cl120–Ti67": 66, "O38–Ti67–Cl120": 90}, "imaginary_wavenumber_per_cm": 50, "bonded_neighbours_Å": {"O38": "Ti67 1.99, Ti28 2.00, Hf118 2.08", "Ti67": "O24 1.81, O74 1.90, O38 1.99, O92 2.13, O109 2.16, Cl120 2.31", "Hf118": "O109 2.04, O38 2.08, Cl122 2.32, Cl119 2.38, Cl121 2.45", "Cl120": "Ti67 2.31"}, "bader_charges_e": {"O38": -1.26, "Ti67": 2.31, "Hf118": 2.55, "Cl120": -0.62, "sum over the atoms from the gas": 0.02}, "gap_eV": {"r²SCAN+rVV10": 2.93, "HSE06-D3(BJ)": 4.02}, "dipole_e_Å": -0.06, "other_bonds_since_the_reactants": "Ti28–Cl121, Ti67–O92, Ti100–Cl119 and O109–Hf118 formed"}, {"state": "the path's end", "is": "a minimum", "energy_eV": -1.79, "lengths_Å": {"Hf118–O38": 2.13, "Cl120–Ti67": 2.26, "Hf118–Cl120": 3.95, "O38–Ti67": 1.96}, "bonded_neighbours_Å": {"O38": "Ti28 1.96, Ti67 1.96, Hf118 2.13", "Ti67": "O24 1.83, O74 1.95, O38 1.96, O109 2.09, O92 2.18, Cl120 2.26", "Hf118": "O109 2.04, O38 2.13, O89 2.21, Cl122 2.35, Cl119 2.42, Cl121 2.48", "Cl120": "Ti67 2.26"}, "bader_charges_e": {"O38": -1.23, "Ti67": 2.31, "Hf118": 2.57, "Cl120": -0.57, "sum over the atoms from the gas": 0.07}, "gap_eV": {"r²SCAN+rVV10": 2.85, "HSE06-D3(BJ)": 3.9}, "dipole_e_Å": -0.3, "other_bonds_since_the_reactants": "Ti28–Cl121, Ti67–O92, O89–Hf118, Ti100–Cl119 and O109–Hf118 formed, and O11–Ti79 parted"}], "notes_on_the_results": {"doubts": ["By the path's end, O11–Ti79 parted too. The energies include that."]}}], "rates": {"about": "Rates are by transition-state theory, from each named method's energies on r²SCAN+rVV10's structures, with a value for each temperature. The spread is the range of the methods' logarithms. rev-vdW-DF2 and optB88-vdW are close kin, so their agreement shows little. Gases are ideal, with their translation, rigid rotation, symmetry number and spin. Calculated vibrations are r²SCAN+rVV10's harmonic ones, of the whole molecule and of the surface's light atoms that it engages. A small imaginary one counts as real, and any under 50 cm⁻¹ is raised to that. Estimated vibrations come from a rule of ours, which turns a gas's rigid motions into soft vibrations and is fitted to calculated ones, so their prefactors are only typical ones. On 919 calculated states, most of them outside that fit, it misses the free energy's thermal part by 12% on average (about 13-fold in a rate at 280 °C), and by far more with bulky ligands, so it's shifted to match a like calculated state where there is one. Every site is taken to cover 0.2 nm², to match the calculated one, to ignore its neighbours and to trap each molecule that strikes it while it's empty. Desorption follows from that by detailed balance. “At once” marks a constant over kT/h, about 10¹³ s⁻¹, where this theory fails and no spread is given. A reaction's rate is how fast an unreacted site is converted for good, if that were its only reaction. A product can fall back until its by-product leaves, or until a further step uses it up, which is assumed to take a second. Only the time that a site spends unreacted is counted, so a rate can exceed that step's. The rate includes the wait for a molecule, so it can't exceed the collisions, and methods that all reach that limit may still differ on the barrier. Tunnelling, other conformers and a weakly bound molecule's free gliding are left out, so the spread isn't the whole error. These are single steps on an ideal face, and not rates of growth.", "celsius": [150, 250, 350, 450], "gas_pressure_Pa": 10, "log10_collisions_with_a_site_per_second": [4.2, 4.1, 4.1, 4.0], "the_whole_molecule": {"vibrations": "calculated", "entropy_of_adsorption_J_per_mol_K_at_250_C_and_1_bar": -187, "desorption": {"log10_prefactor_per_second_at_250_C": 17.7, "arrhenius_activation_energy_eV_at_250_C": {"r²SCAN+rVV10": 1.99, "rev-vdW-DF2": 1.61, "optB88-vdW": 1.83, "HSE06-D3(BJ)": 2.22, "ωB97M-V": 2.09}, "log10_rate_constant_per_second": {"r²SCAN+rVV10": [-6.1, -1.5, 1.5, 3.7], "rev-vdW-DF2": [-1.6, 2.1, 4.6, 6.4], "optB88-vdW": [-4.2, 0.0, 2.8, 4.8], "HSE06-D3(BJ)": [-8.8, -3.7, -0.3, 2.1], "ωB97M-V": [-7.3, -2.5, 0.7, 3.0], "spread": [7.2, 5.8, 4.9, 4.3]}}, "log10_share_of_sites_taken_if_it_did_not_react": {"r²SCAN+rVV10": [0.0, 0.0, 0.0, -0.2], "rev-vdW-DF2": [0.0, 0.0, -0.6, -2.3], "optB88-vdW": [0.0, 0.0, 0.0, -0.9], "HSE06-D3(BJ)": [0.0, 0.0, 0.0, 0.0], "ωB97M-V": [0.0, 0.0, 0.0, 0.0], "spread": [0.0, 0.0, 0.6, 2.3]}}, "reactions": [{"equation": "O–H* + HfCl₄ → O–HfCl₃* + HCl", "vibrations": "calculated and estimated", "over_its_transition_state_from_the_bound_molecule": {"log10_prefactor_per_second_at_250_C": 13.0, "arrhenius_activation_energy_eV_at_250_C": {"r²SCAN+rVV10": 0.52, "rev-vdW-DF2": 0.44, "optB88-vdW": 0.45, "HSE06-D3(BJ)": 0.55, "ωB97M-V": 0.65}, "log10_rate_constant_per_second": {"r²SCAN+rVV10": [6.8, 8.0, 8.8, 9.4], "rev-vdW-DF2": [7.8, 8.8, 9.4, 9.9], "optB88-vdW": [7.7, 8.7, 9.4, 9.9], "HSE06-D3(BJ)": [6.5, 7.7, 8.5, 9.2], "ωB97M-V": [5.2, 6.7, 7.7, 8.4], "spread": [2.6, 2.1, 1.7, 1.5]}}, "log10_reverse_rate_constant_per_second": {"r²SCAN+rVV10": [10.7, 11.2, 11.5, 11.7], "rev-vdW-DF2": [10.5, 11.0, 11.3, 11.6], "optB88-vdW": [10.1, 10.7, 11.1, 11.4], "HSE06-D3(BJ)": [10.5, 11.0, 11.3, 11.6], "ωB97M-V": [9.3, 10.0, 10.5, 10.9], "spread": [1.4, 1.2, 1.0, 0.8]}, "desorption_of_its_by_product": {"log10_prefactor_per_second_at_250_C": 15.8, "arrhenius_activation_energy_eV_at_250_C": {"r²SCAN+rVV10": 0.51, "rev-vdW-DF2": 0.4, "optB88-vdW": 0.51, "HSE06-D3(BJ)": 0.48, "ωB97M-V": 0.51}, "log10_rate_constant_per_second": {"r²SCAN+rVV10": [9.7, 10.9, 11.7, 12.2], "rev-vdW-DF2": [11.0, 11.9, 12.5, 13.0], "optB88-vdW": [9.8, 10.9, 11.7, 12.3], "HSE06-D3(BJ)": [10.1, 11.2, 11.9, 12.4], "ωB97M-V": [9.7, 10.9, 11.7, 12.2], "spread": [1.3, 1.0, 0.8, 0.8]}}, "log10_chance_that_a_colliding_molecule_reacts_before_it_leaves": {"r²SCAN+rVV10": [0.0, 0.0, 0.0, 0.0], "rev-vdW-DF2": [0.0, 0.0, 0.0, 0.0], "optB88-vdW": [0.0, 0.0, 0.0, 0.0], "HSE06-D3(BJ)": [0.0, 0.0, 0.0, 0.0], "ωB97M-V": [0.0, 0.0, 0.0, 0.0], "spread": [0.0, 0.0, 0.0, 0.0]}, "log10_rate_per_site_per_second_if_it_were_the_only_reaction": {"r²SCAN+rVV10": [4.1, 4.1, 4.1, 4.0], "rev-vdW-DF2": [4.2, 4.1, 4.1, 4.0], "optB88-vdW": [4.2, 4.1, 4.1, 4.0], "HSE06-D3(BJ)": [4.1, 4.1, 4.1, 4.0], "ωB97M-V": [4.1, 4.1, 4.1, 4.0], "spread": [0.1, 0.0, 0.0, 0.0]}}, {"equation": "HfCl₄ → HfCl₃* + Cl*", "note": "By r²SCAN+rVV10 at 150 °C its product mostly falls back, so its rate rests on the assumed further step, and would be higher if that is quicker.", "vibrations": "calculated", "over_its_transition_state_from_the_bound_molecule": {"log10_prefactor_per_second_at_250_C": 12.2, "log10_rate_constant_per_second": {"r²SCAN+rVV10": [5.5, 6.8, 7.6, 8.3], "rev-vdW-DF2": [4.8, 6.3, 7.2, 7.9], "optB88-vdW": [4.8, 6.2, 7.2, 7.9], "HSE06-D3(BJ)": [2.9, 4.7, 5.9, 6.8], "ωB97M-V": [4.3, 5.8, 6.8, 7.6], "spread": [2.6, 2.1, 1.7, 1.5]}}, "log10_rate_per_site_per_second_if_it_were_the_only_reaction": {"r²SCAN+rVV10": [-4.5, -3.8, -3.3, -3.1], "rev-vdW-DF2": [-5.2, -4.4, -4.4, -5.7], "optB88-vdW": [-5.4, -4.5, -3.9, -4.3], "HSE06-D3(BJ)": [-6.7, -5.5, -4.8, -4.2], "ωB97M-V": [-6.2, -5.1, -4.4, -3.9], "spread": [2.2, 1.7, 1.5, 2.6]}}]}, "notes_on_the_results": {"doubts": ["This is one patch of 1.5 nm² of one glass, whose sites differ from each other and from other patches'. It has a hollow about 5 Å deep. In r²SCAN+rVV10 its three water molecules gain 1.35, 1.05 and 0.44 eV in turn, so the last is too weakly bound to stay even in moist air, and the second would probably desorb in a hot, dry reactor."]}, "run_times": ["placing of the adsorbate's starts, by geometry alone: 3 s on 4 vCPUs (AMD EPYC).", "relaxations with a learned potential, and not DFT, 2 runs (122 atoms): 1 to 38 s each on one shared H100.", "anneals by molecular dynamics, and relaxations with a learned potential, and not DFT, 3 runs (120 to 122 atoms): 46 to 57 s each on one shared H100.", "search for poses with the learned potential PET-MAD-S 1.6.0 and D3 (122 atoms): 1,179 s on 16 vCPUs (AMD EPYC).", "r²SCAN+rVV10 relaxation, with the learned potential PET-MAD choosing the steps, 11 runs (117 to 122 atoms): 47 to 111 s each on 16 vCPUs (AMD EPYC).", "r²SCAN+rVV10 single point, with a search for lower electronic states, 12 runs (117 to 122 atoms): 92 to 185 s each on 16 vCPUs (AMD EPYC, Intel Xeon).", "r²SCAN+rVV10 relaxation of a molecule in the DFT code, with the learned potential PET-MAD choosing the steps, 2 runs (2 to 5 atoms): 19 s each on 8 vCPUs (AMD EPYC).", "r²SCAN+rVV10 single point of a molecule in the DFT code, with a search for lower electronic states, 2 runs (2 to 5 atoms): 18 to 35 s each on 8 vCPUs (AMD EPYC).", "search for the step's paths with the learned potential PET-MAD and D3(BJ), 2 runs (122 atoms): 5,354 to 5,796 s each on 16 vCPUs (AMD EPYC).", "first guesses at the step's saddles with the learned potential PET-MAD and D3(BJ), 2 runs (122 atoms): 335 to 503 s each on 16 vCPUs (AMD EPYC).", "searches for saddles and their ends with a learned potential, and not DFT, 6 runs (122 atoms): 28 to 188 s each on one shared H100.", "turning groups about their bonds, with no energies, 2 runs: 2 s each on 4 vCPUs (AMD EPYC, Intel Xeon).", "checks of the proposed structures with the learned potential PET-MAD and D3(BJ), 2 runs (122 atoms): 329 to 952 s each on 8 vCPUs (AMD EPYC, Intel Xeon).", "r²SCAN+rVV10 search for saddles and their ends in the DFT code, with the learned potential PET-MAD choosing the steps, 2 runs (122 atoms): 967 to 1,674 s each on 16 vCPUs (AMD EPYC).", "rev-vdW-DF2 single point of a molecule in the DFT code, with a search for lower electronic states, 2 runs (2 to 5 atoms): 15 to 25 s each on 8 vCPUs (AMD EPYC).", "optB88-vdW single point of a molecule in the DFT code, with a search for lower electronic states, 2 runs (2 to 5 atoms): 14 to 25 s each on 8 vCPUs (AMD EPYC).", "HSE06-D3(BJ) single point of a molecule in the DFT code, with a search for lower electronic states, 2 runs (2 to 5 atoms): 14 to 31 s each on 8 vCPUs (AMD EPYC).", "ωB97M-V single point of a molecule in the DFT code, with a search for lower electronic states, 2 runs (2 to 5 atoms): 33 to 54 s each on 8 vCPUs (AMD EPYC).", "rev-vdW-DF2 single point, with a search for lower electronic states, 2 runs (117 to 122 atoms): 44 to 57 s each on 16 vCPUs (AMD EPYC).", "optB88-vdW single point, with a search for lower electronic states, 2 runs (117 to 122 atoms): 42 to 50 s each on 16 vCPUs (AMD EPYC).", "HSE06-D3(BJ) single point, with a search for lower electronic states, 2 runs (117 to 122 atoms): 19 to 24 s each on one H200.", "ωB97M-V single point, with a search for lower electronic states, 2 runs (117 to 122 atoms): 45 to 51 s each on one H200.", "rev-vdW-DF2 single points on 3 structures in the DFT code, with a search for lower electronic states (122 atoms): 149 s on 16 vCPUs (AMD EPYC).", "optB88-vdW single points on 3 structures in the DFT code, with a search for lower electronic states (122 atoms): 155 s on 16 vCPUs (AMD EPYC).", "HSE06-D3(BJ) single points on 3 structures in the DFT code, with a search for lower electronic states (122 atoms): 51 s on one H200.", "ωB97M-V single points on 3 structures in the DFT code, with a search for lower electronic states (122 atoms): 149 s on one H200.", "rev-vdW-DF2 single points on 4 structures in the DFT code, with a search for lower electronic states (122 atoms): 211 s on 16 vCPUs (AMD EPYC).", "optB88-vdW single points on 4 structures in the DFT code, with a search for lower electronic states (122 atoms): 217 s on 16 vCPUs (AMD EPYC).", "HSE06-D3(BJ) single points on 4 structures in the DFT code, with a search for lower electronic states (122 atoms): 73 s on one H200.", "ωB97M-V single points on 4 structures in the DFT code, with a search for lower electronic states (122 atoms): 207 s on one H200.", "r²SCAN+rVV10 force constants by finite differences in the DFT code, 7 runs (117 to 122 atoms): 206 to 1,507 s each on 16 vCPUs (AMD EPYC, Intel Xeon).", "r²SCAN+rVV10 force constants by finite differences in the DFT code (5 atoms): 127 s on 8 vCPUs (AMD EPYC)."]}